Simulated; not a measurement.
{"formula": "CaNb2F12", "space_group": "C2", "property": "Pockels effect", "method": {"name": "r²SCAN perturbation theory for χ⁽²⁾, the Raman tensors and the Born charges, and r²SCAN+rVV10 finite displacements for the vibrations at Γ, in a clamped cell at 0 K and at low optical frequency", "program": "The DFT code, with our own scripts for combining those by Veithen, Gonze and Ghosez's formula", "known_error": "In our tests on ten bulk crystals with gaps over 1.5 eV in r²SCAN, a main entry was typically 16% from the measured one and 0.6 to 1.3 times it, but three or four times off against films of AlN and GaN, and other entries were rougher."}, "notes": ["r is in Voigt's notation, with x along a, y along b and z normal to both. Symmetry gives the entries that aren't listed, and all change sign in the inverted crystal.", "Each largest value is over all polarisations of the light and directions of the field. The field's sense, which isn't given, is the one that makes r positive, and its parts' signs follow that.", "A field E changes the refractive index n by −n³rE/2.", "The electrons' and the ions' parts are given for the six largest entries only.", "The remaining notes are on the crystal's structure and ground state.", "The gap of a halide in r²SCAN+rVV10 is typically 25 to 35% too narrow, by our tests."], "values": {"largest_r_pm_per_V": 0.62, "largest_n3r_pm_per_V": 2.13, "largest_n3r_over_the_permittivity_along_the_field_pm_per_V": 0.37, "of_the_largest_r": {"light_polarised": "at θ = 78° from z and φ = 131° from x", "field": "at θ = 86° from z and φ = 10° from x", "electrons_part_pm_per_V": 0.08, "ions_part_pm_per_V": 0.55, "clamped_permittivity_along_the_field": 5.78, "vibrations_that_give_most": [{"frequency_cm-1": 212, "part_pm_per_V": 0.48, "kinetic_energy": "74% on F and 26% on Nb"}, {"frequency_cm-1": 137, "part_pm_per_V": -0.48, "kinetic_energy": "89% on F"}, {"frequency_cm-1": 291, "part_pm_per_V": -0.3, "kinetic_energy": "95% on F"}]}, "r_pm_per_V": {"r61": -0.59, "r22": 0.37, "r12": -0.3, "r41": 0.16, "r52": -0.15, "r32": -0.08, "r43": 0.06, "r63": -0.03}, "electrons_parts_pm_per_V": {"r61": -0.08, "r22": 0.08, "r12": -0.08, "r41": 0.0, "r52": 0.0, "r32": 0.0}, "ions_parts_pm_per_V": {"r61": -0.51, "r22": 0.28, "r12": -0.22, "r41": 0.16, "r52": -0.15, "r32": -0.08}, "refractive_indices_for_light_polarised": {"at θ = 21° from z and φ = 0° from x": 1.5, "along b": 1.506, "at θ = 69° from z and φ = 180° from x": 1.507}}, "structure": {"cell": {"a": 5.071, "b": 8.723, "c": 9.766, "beta": 100.72}, "sites": [["Ca", "2a", 0, 0, 0], ["Nb", "4c", 0.0998, 0.6659, 0.2802], ["F", "4c", 0.0938, 0.8156, 0.8551], ["F", "4c", 0.1008, 0.5186, 0.8548], ["F", "4c", 0.153, 0.1639, 0.8545], ["F", "4c", 0.1852, 0.6653, 0.6256], ["F", "4c", 0.2081, 0.0067, 0.6257], ["F", "4c", 0.2106, 0.3259, 0.6254]], "relaxed_in": "r²SCAN+rVV10", "starting_structure": "a guess, made by putting other elements into another crystal's structure, and relaxing or resizing it with learned potentials"}, "ground_state": {"method": "r²SCAN+rVV10", "program": "dft", "energy_above_hull_meV_per_atom": 6, "magnetic_order": "none"}, "notes_on_the_results": {"notes": ["The electrons' response keeps r²SCAN's own gap, which is about 6.2 eV on its k-mesh, though a mesh can miss the band edges. The cell is clamped, as above its acoustic resonances, so the part that a piezoelectric strain adds is left out.", "An assumed error of 0.06 eV/Å² in the force constants could change the largest r by about 0.09 pm/V.", "The product n³r is largest for about the same light and field as r.", "The ratio of n³r to the clamped permittivity along the field is largest for about the same light and field as r.", "The remaining notes are on the crystal's structure and ground state.", "The crystal's relaxation began in space group P1 with 15 atoms in the primitive cell, and ended within 0.03 Å of the higher symmetry of space group C2."]}, "run_times": {"this_property": ["r²SCAN DFPT Raman tensors and χ⁽²⁾ with their ground state (15 atoms, 18 k-points, 32-point k-mesh for the density and further k-points of its own for the field's response): 41 s on 16 vCPUs (AMD EPYC).", "r²SCAN+rVV10 finite-difference Γ-point phonons with their ground state (15 atoms, 60 k-points): 5.8 min on 16 vCPUs (AMD EPYC).", "r²SCAN DFPT permittivity and Born charges with their ground state (15 atoms, 60 k-points, further k-points of its own for the field's response): 15 s on 16 vCPUs (AMD EPYC).", "Together these used 1.8 vCPU-hours."]}}